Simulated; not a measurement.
{"formula": "MgFeGaO4", "space_group": "Imma", "property": "orbital make-up of the electronic states", "method": {"name": "r²SCAN+U (U = 2.5 eV on Fe), with Löwdin's projections of the states", "program": "our DFT code", "known_error": "In our tests on eleven compounds of Cr to Ni, VASP's U, which acts on other orbitals than our DFT code's, gave the d states 1 to 9 points more of the valence edge, in one made the lowest empty state another band's, and moved the d states' centre up by up to 0.4 eV and the anion's p down by up to 0.6 in the five where those were compared, while another choice of orbitals often changes a share by 10 to 60% of itself."}, "notes": ["Our DFT code projects the states on free atoms' orbitals, made orthogonal by Löwdin's method, and our own script averages over energy, so counts and shares are approximate.", "A shell's centre is the mean energy of the middle 80% of its filled states, over all its element's atoms, and its marks are the means around their 10% and 90% points. Its count includes its share of the bonds, so a formally empty shell has one too.", "What a shell has below the lowest energy that is counted, as in the 2s bands of N, O and F, is left out, so its count can be short.", "Energies are from the valence-band top, and states are counted down to −12 eV, or −17 for Ga 4s. A shell may have gaps between its marks, so its centre is a mean and needn't be a level. Weight in a distant band can pull a mark far out, and the centre too.", "The U lowers the filled states of the shell that it acts on and raises the empty ones, so these figures depend on its size.", "The shares of the highest filled and the lowest empty state are means over any states that are degenerate with them. Those within 0.3 eV can differ, since a flatter band nearby can outweigh that state.", "The rest of the states lies in shells that aren't named, such as most elements' outer s, or in no orbital, as between the atoms. Most metals' empty p shells aren't projected on, so their neighbours' counts and shares take in part of that weight.", "The remaining notes are on the crystal's structure and ground state.", "In our tests on oxides, the gap in r²SCAN with a U missed measured ones by 0.5 eV on average, and was about as often too wide as too narrow.", "r²SCAN+U can choose the wrong magnetic order, or give one to a crystal that really has none."], "values": {"filled_shells": {"Fe 3d": {"electrons_per_atom": 5.6, "centre_eV": -5.89, "lower_mark_eV": -7.2, "upper_mark_eV": -2.1}, "Ga 4s": {"electrons_per_atom": 0.5, "centre_eV": -5.92, "lower_mark_eV": -7.2, "upper_mark_eV": -4.6}, "Ga 4p": {"electrons_per_atom": 0.7, "centre_eV": -4.09, "lower_mark_eV": -5.9, "upper_mark_eV": -2.3}, "O 2p": {"electrons_per_atom": 5.2, "centre_eV": -2.91, "lower_mark_eV": -5.6, "upper_mark_eV": -1.1}}, "shares_within_0.3_eV_of_the_valence_band_top_percent": {"O 2p": 81, "Fe 3d": 18, "the rest": 2}, "shares_within_0.3_eV_of_the_conduction_band_bottom_percent": {"Fe 3d": 92, "O 2p": 6, "the rest": 2}, "shares_of_the_highest_filled_state_percent": {"O 2p": 81, "Fe 3d": 17, "the rest": 1}, "shares_of_the_lowest_empty_state_percent": {"Fe 3d": 94, "O 2p": 4, "the rest": 2}}, "structure": {"cell": {"a": 5.948, "b": 5.929, "c": 8.426}, "sites": [["Mg", "4e", 0, 0.25, 0.6259], ["Fe", "4c", 0.25, 0.25, 0.25], ["Ga", "4a", 0, 0, 0], ["O", "8h", 0, 0.0182, 0.2367], ["O", "8i", 0.226, 0.25, 0.0084]], "relaxed_in": "r²SCAN+U (U = 2.5 eV on Fe)", "starting_structure": "a calculated one, made by putting other elements into a structure from the Materials Project or the Crystallography Open Database and relaxing it with the learned potential PET-OMat"}, "ground_state": {"method": "r²SCAN+U", "program": "our DFT code", "energy_above_hull_meV_per_atom": 38, "magnetic_order": "antiferromagnetic"}, "run_times": {"this_property": ["Our DFT code, r²SCAN+U single point with density of states (28 atoms, 75 k-points, 700-point k-mesh for the density of states, spin-polarised): 82 s on 16 vCPUs (AMD EPYC)."]}}